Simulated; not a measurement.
{"material": "amorphous Si₇₀Y₁₆B₁₄ oxide", "nominal_atomic_percent": {"B": 4.91, "O": 64.91, "Si": 24.56, "Y": 5.61}, "how_its_cells_were_made": "The learned potential PET-MAD-S 1.6 cooled 6 melts of about 98 atoms (starting temperature 4200 to 4500 K) at 110 to 120 K/ps, with its pressure corrected to DFT's, to 45% of their starting temperature, and then to 300 K in a few ps. VASP, in r²SCAN+rVV10 without spin, then relaxed each glass's atoms and volume at 0 K. Springs kept the hot anions from pairing. So fast a quench leaves more disorder than a real glass has, and the composition may really crystallise or unmix.", "cell": "Number 3 of 6. One cell's values scatter about the glass's.", "atoms_in_the_cell": {"B": 5, "O": 63, "Si": 24, "Y": 5}, "structure": {"method": "A learned potential's quench, last relaxed in r²SCAN+rVV10 by our DFT code.", "cubic_cell_side_angstrom": 11.153, "positions_angstrom": {"B": [[10.84, 2.76, 1.96], [6.05, 0.31, 3.66], [1.82, 10.73, 2.69], [3.3, 7.05, 6.99], [4.02, 9.12, 6.02]], "O": [[5.83, 3.31, 2.01], [1.68, 6.01, 0.21], [6.36, 10.16, 3.98], [10.08, 1.29, 7.97], [5.28, 8.91, 9.25], [4.5, 10.04, 6.88], [6.38, 1.32, 4.5], [6.82, 7.95, 2.58], [4.77, 0.37, 8.97], [8.33, 4.92, 7.31], [1.99, 7.43, 7.06], [2.15, 2.34, 4.03], [8.03, 10.36, 2.05], [11.02, 5.86, 3.14], [7.11, 7.58, 10.74], [11.13, 6.42, 5.74], [5.02, 8.4, 0.71], [1.29, 0.22, 7.48], [8.74, 8.71, 4.0], [2.27, 3.94, 9.83], [3.54, 4.22, 0.94], [6.86, 10.18, 10.91], [1.87, 7.31, 4.13], [7.2, 1.43, 0.66], [4.16, 5.75, 10.14], [6.32, 5.84, 8.69], [10.66, 7.78, 7.93], [3.75, 5.9, 7.58], [10.77, 2.02, 3.11], [3.94, 4.3, 3.51], [0.13, 1.64, 5.61], [0.97, 2.88, 7.77], [0.33, 9.82, 9.4], [0.89, 3.23, 1.46], [3.36, 9.46, 4.89], [9.37, 0.28, 11.15], [2.83, 9.78, 8.92], [9.18, 6.56, 1.03], [1.74, 4.79, 4.83], [2.18, 9.4, 2.56], [10.84, 3.83, 9.96], [9.15, 9.92, 8.16], [8.07, 2.92, 5.67], [0.73, 5.45, 8.16], [4.2, 7.77, 3.12], [5.46, 0.64, 2.47], [5.92, 2.05, 6.92], [9.73, 3.22, 1.29], [7.57, 3.64, 9.58], [4.21, 7.79, 6.33], [1.09, 11.08, 3.82], [1.62, 0.89, 9.96], [2.17, 0.48, 1.78], [8.81, 5.94, 9.68], [4.7, 1.85, 0.2], [7.83, 1.0, 9.02], [3.67, 3.29, 5.91], [6.03, 4.51, 6.05], [8.09, 5.39, 4.66], [4.8, 3.77, 8.32], [5.39, 5.9, 1.83], [9.58, 8.35, 10.27], [8.0, 0.4, 6.47]], "Si": [[5.33, 7.52, 2.03], [7.96, 11.05, 0.59], [7.75, 5.05, 8.82], [4.78, 5.41, 8.7], [5.77, 1.81, 1.39], [4.37, 10.07, 8.51], [0.76, 1.48, 4.12], [6.05, 8.8, 10.66], [5.04, 3.43, 6.71], [2.86, 5.1, 10.87], [1.56, 10.78, 9.0], [0.53, 6.75, 7.24], [4.69, 4.47, 2.1], [7.68, 4.49, 5.87], [8.75, 0.3, 7.92], [0.88, 4.02, 8.9], [8.65, 7.13, 10.76], [2.87, 8.48, 3.68], [10.23, 8.98, 8.93], [0.36, 1.5, 7.19], [2.86, 3.68, 4.55], [7.15, 1.62, 5.88], [0.86, 6.08, 4.4], [7.53, 9.34, 3.21]], "Y": [[8.94, 6.72, 3.31], [2.44, 1.96, 0.4], [10.97, 5.13, 0.84], [5.94, 1.95, 9.43], [9.27, 2.31, 10.4]]}}, "density": {"method": "The volume that VASP's r²SCAN+rVV10 gave after the learned potential's quench.", "known_error": "It was 4% from the measured density (root mean square) in 45 oxide glasses and dense films.", "g_per_cm3": 2.61}, "thermal_conductivity": {"method": "Calculated by the harmonic theory of Allen and Feldman, in r²SCAN+rVV10 without spin, by our plane-wave PAW DFT code. That relaxed the cell's atoms again at its volume, to 0.003 eV/Å, and found its force constants by perturbation theory, at 500 eV and Γ. They were interpolated to 4×4×4 wavevectors, with the long-ranged forces of the Born charges. A mode's diffusivity sums its couplings to the others by the heat flux, and we gave that sum's delta function a Gaussian's standard deviation of 1.5 meV, which is four spacings of the lower half of the modes. The modes have Bose–Einstein statistics, and the structure is frozen at every temperature. Anharmonicity, the long free paths of sound waves, any electrons' heat and a film's interfaces are left out.", "known_error": "It usually reads low, and it failed its check on films. For about 55 bulk oxide glasses at room temperature, it gave a median 0.8 of the measured value, and 0.65 to 1.1 for eight in ten. About a quarter of those were measured as diffusivities, which we multiplied by our own heat capacities. For 19 oxide and nitride films the median was 0.8 too, but that range was 0.5 to 1.6, and it predicted the changes between one laboratory's films no better than assuming none. In–Zn and In–Ga–Zn oxides read 0.45 to 0.75, and no oxide of Hf or Zr could be checked. Other temperatures are nearly unchecked, and the cold values can be much lower still, as Si₃N₄'s was at 100 K.", "at_300_k_w_per_m_k": 0.736, "along_x_y_and_z_at_300_k_w_per_m_k": [0.649, 0.834, 0.726], "by_temperature_w_per_m_k": {"100 K": 0.383, "150 K": 0.52, "200 K": 0.615, "250 K": 0.684, "300 K": 0.736, "400 K": 0.809, "500 K": 0.856, "600 K": 0.888}}, "dielectric_response": {"method": "Perturbation theory in r²SCAN+rVV10 by our DFT code, on a shifted 2×2×2 mesh, with the ions' part from the harmonic modes at Γ. One soft mode can dominate that part in a cell.", "known_error": "These weren't themselves checked against measurements. In 356 oxide cells both constants were a median 2% above those of a method in VASP, whose static constant erred by about 25% against measured oxides. That one was 1.6 to 1.8 times too high for five of nine films with much La or Zr, and only 0.4 to 0.6 of the four highest measured constants, those of Nb₂O₅, SrTa₂O₆, LaLuO₃ and a bismuth borate.", "electronic_dielectric_constant": 2.36, "static_dielectric_constant": 4.95, "mean_born_charges_e": {"B": 2.21, "O": -1.69, "Si": 3.27, "Y": 3.44}}, "run_times": ["r²SCAN+rVV10 relaxation, perturbation theory with a field and Allen–Feldman sums in our DFT code (97 atoms): 478 s on 16 vCPUs (AMD EPYC)."]}